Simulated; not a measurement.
{"formula": "FePtAl2", "space_group": "P4/mmm", "property": "plasma frequency and Fermi velocity", "method": {"name": "r²SCAN", "program": "The DFT code and BoltzTraP2 26.3.1", "known_error": "In our tests on 28 metals, its plasma frequencies missed the measured ones by 13% in the median and were mostly too high, most of all in the magnets Fe and FeSn, at 1.7 and 2.6 times the measured."}, "notes": ["BoltzTraP2 interpolated the bands from 343 irreducible k-points. The sums over the Fermi surface are at 300 K, without spin–orbit coupling. The plasma frequency is Drude's, unscreened. All electrons are taken to have one mean free path λ, which isn't calculated. Correlations that make electrons heavier are left out.", "These are the figures of the magnetic order that is given, and can change much with that order.", "The remaining notes are on the crystal's structure and ground state.", "r²SCAN puts the magnetic metals Cr, Fe and Co too low in energy beside many of their compounds, so one that has been made can seem unstable, most of all where that element is among its competing phases.", "r²SCAN can give a metal moments that are too large, or that the real one lacks, and can choose the wrong order."], "values": {"plasma_frequency_eV": 5.83, "rms_fermi_velocity_1e5_m_per_s": 7.91, "resistivity_times_mean_free_path_1e-16_ohm_m2": 12.5, "lowest_plasma_frequency_eV": 5.49, "highest_plasma_frequency_eV": 6.46, "resistivity_times_mean_free_path_along_best_axis_1e-16_ohm_m2": 11.2, "resistivity_times_mean_free_path_along_worst_axis_1e-16_ohm_m2": 13.3, "spin_polarisation_of_current_percent": 56}, "structure": {"cell": {"a": 3.994, "c": 3.394}, "sites": [["Fe", "1a", 0, 0, 0], ["Pt", "1c", 0.5, 0.5, 0], ["Al", "2e", 0, 0.5, 0.5]], "relaxed_in": "r²SCAN", "starting_structure": "a calculated one from the Alexandria database"}, "ground_state": {"method": "r²SCAN", "program": "dft", "energy_above_hull_meV_per_atom": 99, "magnetic_order": "ferromagnetic"}, "notes_on_the_results": {"notes": ["The plasma frequency is 5.49 eV in the ab plane and 6.46 along c, with a root mean square of 5.83.", "The resistivity times λ is 13.3 × 10⁻¹⁶ Ω m² in the ab plane and 11.2 along c, with a harmonic mean of 12.5.", "The mean plasma frequency is 5.15 eV for the majority spin and 2.73 eV for the minority spin, which add in squares. In these sums the two spins have 0.19 and 0.10 states per eV and atom, with root-mean-square velocities of 8.60 and 6.35 × 10⁵ m/s. With one relaxation time, the current's spin polarisation is 56%, in favour of the majority spin.", "The remaining notes are on the crystal's structure and ground state.", "Another structure of this formula, one built by analogy with a form of RuPtAl₂, in space group Fm-3m, lies 24 meV per atom below the crystal."]}, "run_times": {"this_property": ["r²SCAN single point with band energies (4 atoms, 3,744 k-points, bands at 135 k-points, spin-polarised): 23 s on 4 vCPUs (AMD EPYC).", "r²SCAN single point with band energies, 2 runs (4 atoms, 3,744 k-points, spin-polarised): 11 s (bands at 320 k-points) and 13 s (bands at 343 k-points) on 16 vCPUs (AMD EPYC).", "BoltzTraP2, band interpolation and Boltzmann transport, 2 runs (4 atoms, 6 bands): 21 s (135 irreducible k-points) and 21 s (343 irreducible k-points) on 4 vCPUs (AMD EPYC).", "Together these used 11 vCPU-minutes."]}}